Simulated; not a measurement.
{"formula": "Ag5In2F12", "space_group": "C2/m", "property": "phonon spectrum", "method": {"name": "harmonic phonons by finite displacements in r²SCAN", "program": "Our DFT code for the forces and phonopy 4.13 for the interpolation, with our own scripts for the force constants and sums", "known_error": "In our tests of r²SCAN, 11 of 136 crystals with a measured structure had an imaginary mode, and in 7 crystals whose lowest mode was at 20i to 73i cm⁻¹, VASP's lay within 9 cm⁻¹ of it."}, "notes": ["The force constants are from frozen waves at 8 distinct wavevectors, on a superlattice that is at least 12 Å across.", "Its magnetic state has less symmetry than its space group, as has any distortion that comes with it, which can split modes, and where it makes two kinds of one named point, the softer is listed.", "The LO–TO splitting is from Born charges and ε∞ found by perturbation theory in our DFT code with PBEsol+U, on the crystal as relaxed in PBEsol+U, with a U of 5 eV on Ag, so the longitudinal modes and the highest frequency are less sure than the rest.", "The optical frequencies at Γ are without the shift of the longitudinal modes.", "The zone's boundary is listed only where a wave doubles the cell.", "The dispersion's lines are in the reciprocal axes of the conventional cell, and run from Γ up to the wave that doubles the primitive cell. A point with * is interpolated, which is least sure for the lowest branches, and can make a real mode imaginary. At ζ = 0 the longitudinal modes have their shift for that direction. A mode with * that lies below the lowest calculated one may be the interpolation's own error. The moments make some equivalent directions unlike. Each line is only one of those, and its indices don't say which.", "A negative frequency is an imaginary one.", "Wavevectors q are in the reciprocal axes of the conventional cell.", "The remaining notes are on the crystal's structure and ground state.", "r²SCAN can choose the wrong magnetic order, or give one to a crystal that really has none."], "caution": "Some of these results are doubtful; see the notes after them.", "values": {"has_imaginary_modes": true, "most_imaginary_frequency_cm-1": -19, "most_imaginary_at": "q = (1, 0, 1/2)", "highest_frequency_cm-1": 541, "optical_frequencies_at_gamma_cm-1": [28, 28, 38, 50, 52, 58, 63, 68, 70, 75, 82, 88, 89, 98, 107, 109, 110, 116, 124, 124, 139, 142, 144, 150, 152, 156, 158, 172, 177, 181, 191, 196, 207, 208, 218, 226, 268, 272, 286, 315, 327, 336, 342, 381, 383, 391, 392, 394, 396, 436, 477, 489, 489, 494], "highest_longitudinal_frequency_at_gamma_cm-1": 541, "frequencies_at_zone_boundary_cm-1": {"q = (1, 0, 1/2)": [-19, 15, 31, 32, 38, 39, 41, 51, 53, 60, 64, 65, 78, 80, 91, 93, 98, 99, 106, 112, 115, 123, 124, 128, 139, 140, 140, 153, 155, 169, 174, 178, 197, 204, 204, 207, 212, 219, 236, 272, 276, 280, 316, 318, 334, 354, 383, 389, 390, 391, 403, 409, 440, 477, 488, 490, 491], "q = (1, 0, 0)": [-17, -9, 19, 23, 41, 45, 50, 53, 58, 63, 66, 71, 75, 75, 82, 90, 98, 101, 106, 108, 113, 128, 128, 130, 135, 141, 147, 155, 155, 158, 177, 185, 197, 199, 200, 205, 208, 226, 239, 268, 281, 283, 316, 319, 332, 345, 389, 389, 392, 392, 402, 408, 440, 475, 488, 490, 492], "q = (0, 0, 1/2)": [18, 18, 19, 25, 40, 41, 52, 58, 58, 64, 66, 69, 71, 71, 85, 90, 91, 107, 108, 115, 125, 129, 130, 143, 145, 147, 150, 152, 155, 157, 166, 182, 184, 194, 205, 208, 209, 218, 230, 267, 272, 281, 315, 327, 339, 348, 379, 386, 391, 392, 394, 399, 436, 476, 490, 494, 540], "q = (1/2, 1/2, 0)": [21, 22, 26, 30, 40, 45, 49, 56, 59, 65, 68, 75, 88, 88, 91, 91, 100, 108, 116, 117, 119, 120, 126, 126, 140, 141, 153, 155, 162, 173, 179, 180, 182, 187, 190, 191, 209, 240, 246, 254, 255, 294, 303, 346, 346, 358, 358, 371, 376, 385, 401, 432, 433, 481, 485, 493, 497], "q = (1/2, 1/2, 1/2)": [21, 25, 25, 36, 36, 42, 53, 58, 61, 68, 69, 76, 79, 80, 87, 94, 102, 105, 106, 116, 117, 132, 133, 139, 139, 149, 149, 157, 158, 161, 177, 182, 186, 187, 190, 197, 202, 241, 244, 251, 260, 292, 303, 344, 346, 356, 368, 370, 374, 379, 403, 431, 432, 482, 486, 494, 497]}, "dispersion_cm-1": {"(ζ, 0, 0)": {"ζ = 0": [0, 0, 0, 28, 31, 38, 50, 52, 58, 63, 68, 70, 77, 82, 88, 90, 101, 107, 109, 110, 122, 124, 136, 139, 142, 144, 150, 152, 158, 167, 174, 177, 181, 191, 206, 207, 207, 218, 230, 268, 273, 286, 315, 327, 336, 342, 381, 383, 391, 392, 394, 427, 436, 477, 489, 494, 510], "ζ = 1/2*": [-18, 19, 21, 24, 32, 46, 47, 49, 54, 60, 66, 68, 78, 86, 90, 91, 98, 104, 105, 110, 116, 121, 130, 135, 137, 147, 149, 150, 155, 166, 176, 185, 191, 193, 202, 208, 208, 222, 235, 266, 278, 281, 315, 322, 334, 349, 380, 389, 391, 391, 398, 417, 438, 477, 490, 490, 502], "ζ = 3/4*": [-22, 18, 20, 25, 35, 46, 49, 51, 57, 61, 68, 69, 78, 81, 86, 87, 96, 104, 105, 110, 111, 127, 130, 131, 133, 144, 147, 153, 155, 161, 176, 186, 195, 197, 200, 206, 208, 225, 238, 267, 280, 282, 316, 320, 333, 347, 385, 390, 391, 392, 401, 410, 439, 476, 488, 490, 495], "ζ = 1": [-17, -9, 19, 23, 41, 45, 50, 53, 58, 63, 66, 71, 75, 75, 82, 90, 98, 101, 106, 108, 113, 128, 128, 130, 135, 141, 147, 155, 155, 158, 177, 185, 197, 199, 200, 205, 208, 226, 239, 268, 281, 283, 316, 319, 332, 345, 389, 389, 392, 392, 402, 408, 440, 475, 488, 490, 492]}, "(0, ζ, 0)": {"ζ = 0": [0, 0, 0, 28, 28, 38, 50, 52, 58, 63, 68, 70, 75, 82, 88, 90, 98, 107, 109, 111, 116, 124, 124, 139, 144, 144, 150, 152, 156, 158, 172, 177, 181, 191, 196, 207, 218, 226, 233, 268, 272, 286, 315, 327, 336, 343, 383, 390, 391, 394, 396, 436, 453, 477, 489, 490, 494], "ζ = 1/2*": [20, 23, 23, 28, 35, 44, 54, 56, 59, 63, 76, 78, 84, 88, 89, 92, 100, 104, 106, 114, 115, 120, 127, 138, 143, 145, 152, 153, 159, 176, 176, 181, 183, 185, 189, 199, 204, 237, 246, 253, 256, 297, 298, 344, 351, 354, 368, 370, 375, 377, 402, 429, 440, 480, 486, 491, 499], "ζ = 5/6*": [-17, 3, 21, 38, 40, 48, 49, 49, 59, 63, 68, 69, 74, 82, 83, 93, 99, 103, 108, 109, 112, 125, 128, 133, 133, 141, 145, 152, 160, 162, 172, 183, 193, 198, 204, 209, 209, 222, 238, 263, 279, 289, 307, 322, 335, 351, 380, 386, 389, 393, 402, 411, 439, 476, 488, 491, 492], "ζ = 1": [-17, -9, 19, 23, 41, 45, 50, 53, 58, 63, 66, 71, 75, 75, 82, 90, 98, 101, 106, 108, 113, 128, 128, 130, 135, 141, 147, 155, 155, 158, 177, 185, 197, 199, 200, 205, 208, 226, 239, 268, 281, 283, 316, 319, 332, 345, 389, 389, 392, 392, 402, 408, 440, 475, 488, 490, 492]}, "(0, 0, ζ)": {"ζ = 0": [0, 0, 0, 28, 28, 38, 50, 52, 58, 63, 68, 70, 76, 82, 88, 89, 100, 107, 110, 110, 121, 124, 139, 142, 144, 148, 150, 152, 156, 158, 172, 177, 181, 191, 207, 207, 212, 218, 228, 268, 272, 286, 315, 327, 338, 342, 381, 391, 391, 392, 394, 396, 436, 477, 489, 494, 531], "ζ = 1/4*": [9, 11, 26, 28, 36, 39, 44, 53, 62, 64, 64, 68, 73, 77, 87, 91, 101, 105, 108, 117, 120, 123, 135, 143, 144, 150, 152, 152, 154, 156, 169, 180, 182, 192, 206, 208, 210, 218, 229, 267, 272, 283, 315, 327, 338, 345, 380, 389, 391, 392, 393, 398, 436, 476, 489, 494, 536], "ζ = 1/2": [18, 18, 19, 25, 40, 41, 52, 58, 58, 64, 66, 69, 71, 71, 85, 90, 91, 107, 108, 115, 125, 129, 130, 143, 145, 147, 150, 152, 155, 157, 166, 182, 184, 194, 205, 208, 209, 218, 230, 267, 272, 281, 315, 327, 339, 348, 379, 386, 391, 392, 394, 399, 436, 476, 490, 494, 540]}}, "density_of_states": {"bin_width_cm-1": 40, "percent_of_modes": [8, 14, 14, 13, 11, 6, 4, 4, 5, 7, 5, 1, 6, 0], "percent_imaginary": 0.8}, "mean_frequency_cm-1": null, "zero_point_energy_meV_per_atom": null, "vibrational_entropy_J_per_K_mol_atoms": null, "isochoric_heat_capacity_J_per_K_mol_atoms": null}, "structure": {"cell": {"a": 10.137, "b": 6.574, "c": 8.71, "beta": 91.14}, "sites": [["Ag", "2a", 0, 0, 0], ["Ag", "4i", 0.3254, 0, 0.1218], ["Ag", "4i", 0.2513, 0, 0.8105], ["In", "4h", 0, 0.2463, 0.5], ["F", "4i", 0.1087, 0, 0.4132], ["F", "4i", 0.395, 0, 0.5866], ["F", "8j", 0.1281, 0.2361, 0.0799], ["F", "8j", 0.117, 0.2467, 0.6931]], "relaxed_in": "r²SCAN", "starting_structure": "a calculated one from the Alexandria database"}, "ground_state": {"method": "r²SCAN", "program": "our DFT code", "energy_above_hull_meV_per_atom": 61, "magnetic_order": "antiferromagnetic"}, "notes_on_the_results": {"notes": ["There are imaginary modes at 2 of the 8 wavevectors that were calculated. The lowest calculated mode is 19i cm⁻¹ at q = (1, 0, 1/2). It has 72% of its kinetic energy on Ag and 25% on F. So the crystal would probably distort at 0 K, unless zero-point motion prevents it. Heat can make such a structure stable, which harmonic phonons can't show.", "The sums over the modes don't count as values, since they need every mode to be real. With every imaginary mode, which is 0.8% of all, taken as a real one of the same size, the sums over the zone give a mean frequency of 200 cm⁻¹, a zero-point energy of 37.3 meV per atom, and at 298 K an entropy of 34.8 and a heat capacity of 22.5 J/(K·mol of atoms). The lowest gap in the spectrum runs from 453 to 475 cm⁻¹.", "The forces are those of its calculated antiferromagnetic order at 0 K.", "The remaining notes are on the crystal's structure and ground state.", "The crystal's relaxation moved far from the starting structure.", "Without a U, the gap in r²SCAN of a compound with moments on an open d shell can be several times too narrow."]}, "run_times": {"this_property": ["Our DFT code, r²SCAN single point, 271 runs (spin-polarised): from 1.9 min (38 atoms, 128 k-points) to 10 min (76 atoms, 4×4×4 k-mesh) on 16 vCPUs, summing to 27 h.", "Our DFT code, PBEsol+U single point, 3 runs (38 atoms, spin-polarised): from 18 s (24 k-points) to 62 s (72 k-points) on 16 vCPUs (AMD EPYC), summing to 1.7 min.", "Our DFT code, PBEsol+U search for the lowest filling of the orbitals (38 atoms, 8 k-points, spin-polarised, light settings): 42 s on 4 vCPUs (AMD EPYC).", "Our DFT code, PBEsol+U relaxation, 2 runs (38 atoms, spin-polarised): 38 s (36 k-points, 2 steps) and 2.1 min (45 k-points, 10 steps) on 16 vCPUs (AMD EPYC).", "Our DFT code, PBEsol+U single point with band energies, 2 runs (38 atoms, 72 k-points, spin-polarised): 71 s (bands at 38 k-points) and 88 s (bands at 82 k-points) on 16 vCPUs (AMD EPYC).", "Our DFT code, PBEsol+U DFPT permittivity and Born charges with their ground state (38 atoms, 45 k-points, further k-points of its own for the field's response, spin-polarised): 8.1 min on 16 vCPUs (AMD EPYC).", "phonopy, phonon spectrum and thermal properties from given force constants (19 atoms): 9 s on 4 vCPUs (AMD EPYC).", "phonopy, phonon density of states from given force constants (19 atoms): 4 s on 4 vCPUs (AMD EPYC).", "phonopy, phonon dispersion from given force constants (19 atoms): 1 s on 4 vCPUs (AMD EPYC).", "Together these used 432 vCPU-hours."]}}